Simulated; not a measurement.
{"material": "P6₃/mmc Ru(0001) on P6₃/mmc Ti₃Al(0001)", "family": "joints between two conductors", "design": {"substrate": "Ti3Al", "film": "Ru", "fit": 1}, "method": "One abrupt interface between two stoichiometric slabs in vacuum, at 0 K, with the film strained to the substrate. Indices are on the axes of each space group's standard setting. Each crystal was relaxed beforehand in r²SCAN+rVV10 in VASP. The learned potential PET-MAD ranked its faces and endings, and with D3 chose the arrangement, and but for magnetic metals and some other magnets set the film's thinning and inner displacements and each slab's far face, which DFT holds as they are. r²SCAN+rVV10 in our DFT code (PAW, 480 eV, dipole correction) relaxed up to 6 Å on each side of the interface, and the same atoms of each slab alone, for up to three pairs of endings. The values are those of the pair with the highest work of separation less the cost of its two cuts, which is the potential's less what the bare slabs gain in DFT.", "check_against_measurements": {"summary": "The works were compared with published values for 30 pairs. The 6 pairs of solid elements, whose values rest on estimated surface energies, were 0.27 J/m² off (root mean square), but the 24 of a metal on a carbide, nitride or boride, mostly measured as liquid drops and then raised by 28% (the median by which the solid metals' calculated surface energies exceed their liquids' measured surface tensions), were 1.3 J/m² too high on average, and their differences hardly beat predicting none (1.15 against 1.26 J/m²). The work functions of 41 faces, nearly all of elements, were 0.31 eV off, and 0.11 eV too low on average. Works between other compounds, and the distance, are unchecked. About a fifth of the library was added after this comparison: most of its magnets, ordered alloys and semimetals, every crystal of over 24 atoms, and those with Pr, Nd or a noble gas.", "properties": {"work of separation": {"bar": "missed, with an error in a change of 1.18 J/m², against a bar of 0.45 and 1.44 for predicting no change", "least_change_taken_as_resolved": "1.45 J/m²"}, "contact potential": {"bar": "missed, with an error in a change of 0.41 eV, against a bar of 0.30 and 0.82 for predicting no change", "least_change_taken_as_resolved": "0.45 eV"}}}, "warnings": ["Nothing tests how far the two crystals would react in time, or whether this interface could be grown. Other faces, endings or oxygen contents can give very different values."], "substrate": {"formula": "Ti3Al", "space_group": "P6_3/mmc", "lattice_lengths_A": [5.74, 5.74, 4.624], "face": "(0001)", "cells_in_the_ending": 1, "outer_planes_before_relaxing": "Ti₃Al, Ti₃Al at 2.3 Å", "on_the_relaxed_bare_face": "each element's outermost atom lies at a depth of 0.0 Å for Al and 0.1 Å for Ti", "bare_work_function_eV": 4.35}, "film": {"formula": "Ru", "space_group": "P6_3/mmc", "lattice_lengths_A": [2.699, 2.699, 4.267], "face": "(0001)", "cells_in_the_ending": 1, "outer_planes_before_relaxing": "Ru, Ru at 2.1 Å", "note": "The lattice lengths are the unstrained crystal's, and the bare levels the strained film's.", "bare_work_function_eV": 5.06}, "fit": "13 cells of Ru(0001) on 3 of Ti₃Al(0001), with [2-750] along [1-100], in 85.6 Å² and 138 atoms; the film is strained by +2.2% and +2.2% in the plane and −0.9% along its normal", "values": {"work_of_separation_J_per_m2": 5.58, "shortest_distance_across_A": 2.35, "contact_potential_eV": 0.71}, "standard_errors": {}, "definitions": {"work_of_separation_J_per_m2": "The energy to part the interface into two relaxed slabs, with the film still strained.", "shortest_distance_across_A": "The shortest distance between an atom of the substrate and one of the film.", "contact_potential_eV": "The film's work function less the substrate's, on the bare faces that join."}, "search": ["the learned potential PET-MAD, with D3's dispersion, relaxed 32 placings, and has a work of separation of 5.62 J/m² for this one", "Ti₃Al ends, before relaxing and in one cell of its face, in Ti₃Al, Ti₃Al at 2.3 Å", "Ru ends, before relaxing and in one cell of its face, in Ru, Ru at 2.1 Å"], "other_endings": [], "bonding": "shortest distance across 2.35 Å (Ru–Ti, the film's atom first); contacts within 1.17 times their covalent radii and 0.7 Å of both atoms' shortest: Ru–Ti 28.0 per nm² at 2.35–3.00 Å, Ru–Al 8.2 per nm² at 2.44–2.66 Å", "structure": {"cell_A": [[0.0, 9.943, 0.0], [-8.611, -4.971, 0.0], [0.0, 0.0, 35.84]], "symbols": "Ti Ti Ti Al Ti Ti Ti Al Ti Ti Ti Al Ti Ti Ti Al Ti Ti Ti Al Ti Ti Ti Al Ti Ti Ti Al Ti Ti Ti Al Ti Ti Ti Al Ti Ti Ti Al Ti Ti Ti Al Ti Ti Ti Al Ti Ti Ti Al Ti Ti Ti Al Ti Ti Ti Al Ru Ru Ru Ru Ru Ru Ru Ru Ru Ru Ru Ru Ru Ru Ru Ru Ru Ru Ru Ru Ru Ru Ru Ru Ru Ru Ru Ru Ru Ru Ru Ru Ru Ru Ru Ru Ru Ru Ru Ru Ru Ru Ru Ru Ru Ru Ru Ru Ru Ru Ru Ru Ru Ru Ru Ru Ru Ru Ru Ru Ru Ru Ru Ru Ru Ru Ru Ru Ru Ru Ru Ru Ru Ru Ru Ru Ru Ru", "substrate_atoms": 60, "positions_from_the_learned_potential_A": [[-4.22, 0.87, 7.08], [-2.87, 3.21, 7.08], [-1.53, 0.88, 7.08], [-5.74, 3.31, 6.98], [-4.32, 4.13, 9.3], [-5.74, 1.68, 9.31], [-7.15, 4.13, 9.31], [-2.87, 1.66, 9.36], [-4.28, 0.85, 11.65], [-2.87, 3.28, 11.65], [-1.46, 0.85, 11.65], [-5.74, 3.31, 11.65], [-4.33, 4.1, 13.93], [-5.76, 1.71, 13.93], [-7.12, 4.14, 13.93], [-2.88, 1.66, 13.95], [-4.39, 0.81, 16.26], [-2.86, 3.36, 16.3], [-1.55, 0.91, 16.28], [-5.75, 3.32, 16.24], [-7.09, 5.85, 7.08], [-5.74, -1.76, 7.08], [-4.4, 5.85, 7.08], [-0.0, 3.31, 6.98], [-7.2, -0.84, 9.3], [-8.61, -3.29, 9.31], [-1.41, 4.13, 9.31], [-5.74, -3.31, 9.36], [-7.15, 5.82, 11.65], [-5.74, -1.69, 11.65], [-4.34, 5.82, 11.65], [-0.0, 3.31, 11.65], [-7.21, -0.85, 13.95], [-8.6, -3.28, 13.95], [-1.4, 4.12, 13.95], [-5.74, 6.61, 13.95], [-7.22, -4.17, 16.3], [-5.75, -1.8, 16.28], [-4.23, 5.76, 16.26], [-0.0, 3.31, 16.26], [-1.35, 5.85, 7.08], [-0.0, 8.18, 7.08], [-7.27, 0.88, 7.08], [-2.87, 8.28, 6.98], [-1.45, 9.1, 9.3], [-2.87, 6.66, 9.31], [-4.28, -0.84, 9.31], [-8.61, 1.66, 9.36], [-1.41, 5.82, 11.65], [-8.61, 3.28, 11.65], [-7.21, 0.85, 11.65], [-2.87, 8.29, 11.65], [-1.44, -0.82, 13.91], [-2.85, 6.64, 13.91], [-4.31, -0.84, 13.91], [-8.6, 1.67, 13.95], [-1.31, 5.86, 16.29], [-8.6, 3.39, 16.26], [-7.14, 0.78, 16.3], [-2.87, -1.64, 16.0], [-4.64, 2.14, 28.86], [-6.18, 1.76, 26.83], [-4.64, 2.14, 24.7], [-6.19, 1.76, 22.61], [-4.65, 2.13, 20.51], [-6.19, 1.79, 18.39], [-6.62, 0.23, 28.86], [-8.17, -0.16, 26.83], [-6.62, 0.23, 24.7], [-8.18, -0.15, 22.61], [-6.66, 0.25, 20.5], [-8.22, -0.16, 18.39], [-3.97, -0.54, 28.86], [-5.52, -0.92, 26.83], [-3.98, -0.54, 24.7], [-5.53, -0.91, 22.6], [-3.97, -0.55, 20.5], [-5.53, -0.8, 18.41], [-0.0, 3.29, 28.86], [-1.54, 2.9, 26.83], [-0.0, 3.29, 24.7], [-1.55, 2.9, 22.61], [-0.0, 3.29, 20.54], [-1.52, 2.87, 18.39], [-5.96, -2.45, 28.86], [-7.51, -2.83, 26.83], [-5.96, -2.45, 24.7], [-7.5, -2.83, 22.61], [-5.97, -2.41, 20.51], [-7.5, -2.78, 18.39], [-3.31, 6.73, 28.86], [-4.86, 6.35, 26.83], [-3.31, 6.73, 24.7], [-4.86, 6.35, 22.6], [-3.32, 6.74, 20.49], [-4.93, 6.38, 18.42], [-1.99, 1.37, 28.86], [-3.53, 0.99, 26.83], [-1.99, 1.38, 24.7], [-3.53, 0.99, 22.6], [-1.96, 1.37, 20.51], [-3.47, 1.02, 18.42], [-7.95, -4.36, 28.86], [-0.88, 0.23, 26.83], [-7.95, -4.36, 24.7], [-0.87, 0.22, 22.6], [-7.92, -4.34, 20.5], [-0.79, 0.18, 18.41], [-5.3, 4.82, 28.86], [-6.84, 4.43, 26.83], [-5.3, 4.82, 24.7], [-6.84, 4.44, 22.61], [-5.29, 4.81, 20.52], [-6.82, 4.42, 18.4], [-2.65, 4.05, 28.86], [-4.19, 3.67, 26.83], [-2.65, 4.05, 24.7], [-4.19, 3.66, 22.61], [-2.66, 4.01, 20.5], [-4.23, 3.65, 18.39], [-1.32, 8.64, 28.86], [-2.87, 8.26, 26.83], [-1.33, 8.64, 24.7], [-2.87, 8.26, 22.61], [-1.34, 8.64, 20.49], [-2.88, 8.25, 18.42], [-7.29, 2.9, 28.86], [-0.22, 7.49, 26.83], [-7.29, 2.9, 24.7], [-0.23, 7.49, 22.6], [-7.29, 2.92, 20.52], [-0.23, 7.42, 18.42], [-0.66, 5.96, 28.86], [-2.21, 5.58, 26.83], [-0.66, 5.96, 24.7], [-2.22, 5.57, 22.6], [-0.69, 5.94, 20.51], [-2.3, 5.52, 18.42]], "relaxed_positions_A": [[-4.22, 0.87, 7.08], [-2.87, 3.21, 7.08], [-1.53, 0.88, 7.08], [-5.74, 3.31, 6.98], [-4.32, 4.13, 9.3], [-5.74, 1.68, 9.31], [-7.15, 4.13, 9.31], [-2.87, 1.66, 9.36], [-4.28, 0.85, 11.65], [-2.87, 3.28, 11.65], [-1.46, 0.85, 11.65], [-5.74, 3.31, 11.65], [-4.33, 4.1, 13.93], [-5.76, 1.7, 13.93], [-7.12, 4.14, 13.93], [-2.88, 1.66, 13.94], [-4.36, 0.8, 16.25], [-2.86, 3.32, 16.3], [-1.52, 0.9, 16.29], [-5.74, 3.3, 16.27], [-7.09, 5.85, 7.08], [-5.74, -1.76, 7.08], [-4.4, 5.85, 7.08], [-0.0, 3.31, 6.98], [-7.2, -0.84, 9.3], [-8.61, -3.29, 9.31], [-1.41, 4.13, 9.31], [-5.74, -3.31, 9.36], [-7.15, 5.82, 11.65], [-5.74, -1.69, 11.65], [-4.34, 5.82, 11.65], [0.0, 3.31, 11.65], [-7.2, -0.85, 13.96], [-8.6, -3.28, 13.96], [-1.4, 4.11, 13.96], [-5.73, 6.61, 13.94], [-7.19, -4.15, 16.29], [-5.76, -1.79, 16.29], [-4.26, 5.74, 16.26], [0.0, 3.3, 16.28], [-1.35, 5.85, 7.08], [-0.0, 8.18, 7.08], [-7.27, 0.88, 7.08], [-2.87, 8.28, 6.98], [-1.45, 9.1, 9.3], [-2.87, 6.66, 9.31], [-4.28, -0.84, 9.31], [-8.61, 1.66, 9.36], [-1.41, 5.82, 11.65], [-8.61, 3.28, 11.65], [-7.21, 0.85, 11.65], [-2.87, 8.29, 11.65], [-1.45, -0.82, 13.93], [-2.85, 6.63, 13.93], [-4.3, -0.85, 13.93], [-8.6, 1.66, 13.95], [-1.32, 5.82, 16.29], [-8.6, 3.37, 16.26], [-7.16, 0.8, 16.29], [-2.86, -1.67, 16.06], [-4.65, 2.15, 28.89], [-6.19, 1.77, 26.86], [-4.65, 2.15, 24.73], [-6.19, 1.78, 22.61], [-4.64, 2.15, 20.53], [-6.2, 1.79, 18.41], [-6.64, 0.24, 28.89], [-8.18, -0.14, 26.86], [-6.64, 0.24, 24.73], [-8.17, -0.13, 22.61], [-6.65, 0.26, 20.53], [-8.2, -0.15, 18.41], [-3.99, -0.52, 28.89], [-5.53, -0.9, 26.86], [-3.99, -0.52, 24.73], [-5.53, -0.89, 22.61], [-3.99, -0.52, 20.53], [-5.53, -0.81, 18.44], [-0.01, 3.3, 28.89], [-1.56, 2.92, 26.86], [-0.01, 3.3, 24.73], [-1.55, 2.93, 22.61], [-0.01, 3.3, 20.54], [-1.53, 2.91, 18.42], [-5.97, -2.44, 28.89], [-7.52, -2.82, 26.86], [-5.97, -2.43, 24.73], [-7.51, -2.81, 22.61], [-5.98, -2.42, 20.54], [-7.52, -2.8, 18.41], [-3.32, 6.74, 28.89], [-4.87, 6.36, 26.86], [-3.32, 6.74, 24.73], [-4.87, 6.37, 22.61], [-3.33, 6.74, 20.53], [-4.9, 6.39, 18.43], [-2.0, 1.39, 28.89], [-3.54, 1.01, 26.86], [-2.0, 1.39, 24.73], [-3.53, 1.02, 22.61], [-1.98, 1.38, 20.54], [-3.5, 1.02, 18.43], [-7.96, -4.35, 28.89], [-0.89, 0.24, 26.86], [-7.96, -4.35, 24.73], [-0.88, 0.25, 22.61], [-7.94, -4.33, 20.53], [-0.81, 0.17, 18.43], [-5.31, 4.83, 28.89], [-6.86, 4.45, 26.86], [-5.31, 4.83, 24.73], [-6.85, 4.46, 22.61], [-5.3, 4.84, 20.53], [-6.83, 4.44, 18.41], [-2.66, 4.07, 28.89], [-4.21, 3.68, 26.86], [-2.66, 4.07, 24.73], [-4.2, 3.69, 22.62], [-2.66, 4.05, 20.53], [-4.22, 3.66, 18.42], [-1.34, 8.65, 28.89], [-2.88, 8.27, 26.86], [-1.34, 8.66, 24.73], [-2.88, 8.28, 22.63], [-1.33, 8.65, 20.53], [-2.88, 8.27, 18.5], [-7.3, 2.92, 28.89], [-0.23, 7.51, 26.86], [-7.3, 2.92, 24.73], [-0.23, 7.51, 22.61], [-7.3, 2.92, 20.54], [-0.23, 7.46, 18.43], [-0.67, 5.98, 28.89], [-2.22, 5.6, 26.86], [-0.67, 5.98, 24.73], [-2.22, 5.6, 22.61], [-0.69, 5.96, 20.54], [-2.31, 5.55, 18.44]], "largest_force_eV_per_A": 0.022}, "run_times": ["structure search with the learned potential PET-MAD and D3 (138 atoms): 118 s on 16 vCPUs (Intel Xeon).", "r²SCAN+rVV10 relaxation of a slab in our DFT code, 3 runs (60 to 138 atoms): 49 to 327 s each on 16 vCPUs (AMD EPYC, Intel Xeon).", "r²SCAN+rVV10 single point of a slab in our DFT code, 3 runs (60 to 138 atoms): 46 to 642 s each on 16 vCPUs (AMD EPYC, Intel Xeon)."]}